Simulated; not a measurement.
{"material": "amorphous Sb₂₃Ag₂₀S₅₀Se₇", "nominal_atomic_percent": {"Ag": 20.0, "S": 50.0, "Sb": 23.0, "Se": 7.0}, "how_its_cells_were_made": "The learned potential PET-MAD-S 1.6 cooled 6 melts of about 100 atoms (starting temperature 1300 to 1500 K) at 15 to 16 K/ps, under 1 GPa and with its pressure corrected to DFT's, to 45% of their starting temperature, and then to 300 K in a few ps. VASP, in r²SCAN+rVV10 without spin, then relaxed each glass's atoms and volume at 0 K. The melts were cooled under a load, which was chosen to bring six trial glasses near their measured densities. So fast a quench leaves more disorder than a real glass has, and the composition may really crystallise or unmix.", "cell": "Number 5 of 6. One cell's values scatter about the glass's.", "atoms_in_the_cell": {"Ag": 20, "S": 49, "Sb": 22, "Se": 7}, "structure": {"method": "A learned potential's quench, last relaxed in r²SCAN+rVV10 by our DFT code.", "cubic_cell_side_angstrom": 13.253, "positions_angstrom": {"Ag": [[1.88, 8.27, 0.91], [1.18, 5.63, 13.12], [4.73, 3.54, 12.57], [12.97, 8.97, 8.49], [5.98, 11.45, 2.46], [2.99, 4.97, 8.41], [1.31, 8.53, 6.05], [0.97, 5.15, 10.39], [7.59, 4.07, 6.02], [0.44, 1.16, 8.1], [11.77, 8.12, 11.88], [2.55, 7.49, 11.39], [6.02, 12.62, 12.89], [8.56, 0.25, 11.7], [12.25, 3.14, 13.17], [12.53, 1.16, 10.82], [6.4, 5.38, 0.84], [6.53, 11.81, 10.15], [13.14, 6.61, 4.15], [10.52, 3.0, 4.09]], "S": [[10.77, 3.79, 1.69], [11.64, 13.2, 7.53], [12.24, 5.61, 11.94], [12.25, 9.53, 6.19], [6.99, 9.62, 3.87], [1.23, 13.08, 10.36], [9.69, 6.65, 3.33], [12.3, 3.51, 8.88], [10.37, 11.15, 1.67], [7.36, 2.98, 10.1], [2.55, 2.42, 8.08], [6.41, 10.36, 7.38], [10.95, 5.62, 4.65], [3.83, 0.39, 13.1], [4.1, 11.5, 10.55], [5.82, 3.56, 8.94], [1.08, 12.32, 1.84], [7.93, 9.67, 10.27], [8.85, 1.89, 5.56], [13.15, 9.46, 0.11], [5.3, 7.0, 6.3], [5.54, 6.76, 3.1], [4.11, 3.21, 1.9], [0.84, 6.16, 8.01], [2.32, 3.21, 11.62], [9.47, 11.88, 5.2], [8.05, 13.01, 8.43], [1.72, 3.1, 4.93], [3.3, 8.67, 7.64], [10.78, 8.05, 9.63], [4.97, 8.41, 11.1], [1.15, 2.08, 12.9], [10.42, 2.3, 11.21], [8.78, 0.68, 1.21], [6.53, 6.26, 4.83], [11.94, 0.92, 3.58], [0.92, 4.66, 2.2], [9.0, 5.05, 7.85], [4.88, 5.08, 10.05], [1.22, 9.31, 10.39], [7.31, 10.69, 0.24], [12.92, 4.6, 7.26], [5.52, 2.65, 5.37], [6.49, 1.84, 11.63], [4.63, 13.12, 7.61], [7.46, 3.86, 2.65], [4.34, 12.88, 3.79], [1.91, 7.84, 3.55], [1.41, 12.94, 5.66]], "Sb": [[8.76, 3.12, 0.6], [5.94, 1.91, 3.06], [9.83, 10.16, 8.7], [5.86, 8.55, 0.17], [3.15, 5.78, 2.94], [10.67, 6.68, 7.11], [11.27, 0.25, 1.35], [1.75, 2.3, 2.2], [3.39, 1.32, 6.04], [10.49, 4.65, 10.38], [11.96, 12.02, 5.37], [9.49, 9.86, 12.34], [6.71, 12.6, 6.39], [4.93, 9.4, 5.7], [6.78, 7.03, 10.06], [9.34, 9.54, 4.5], [12.23, 9.66, 2.34], [2.39, 10.72, 8.79], [3.49, 0.85, 10.45], [2.32, 11.52, 3.84], [2.37, 11.64, 12.87], [9.68, 1.58, 7.79]], "Se": [[10.96, 7.36, 1.69], [3.71, 6.26, 0.31], [10.52, 11.85, 11.07], [8.67, 8.32, 6.73], [7.97, 6.45, 12.27], [2.83, 4.88, 5.44], [3.91, 10.07, 1.16]]}}, "density": {"method": "The volume that VASP's r²SCAN+rVV10 gave after the learned potential's quench.", "known_error": "It was about 4% under the measured density in 32 chalcogenide glasses and films.", "g_per_cm3": 4.96}, "thermal_conductivity": {"method": "Calculated by the harmonic theory of Allen and Feldman, in r²SCAN+rVV10 without spin, by our plane-wave PAW DFT code. That relaxed the cell's atoms again at its volume, to 0.003 eV/Å, and found its force constants by perturbation theory, at 420 eV and Γ. They were interpolated to 4×4×4 wavevectors. The long-ranged forces of the Born charges are left out in this cell, where the filled and empty levels at that k-point, which may be a defect's, lie within 0.5 eV, and the levels there are smeared by 0.05 eV. A mode's diffusivity sums its couplings to the others by the heat flux, and we gave that sum's delta function a Gaussian's standard deviation of 0.44 meV, which is four spacings of the lower half of the modes. The modes have Bose–Einstein statistics, and the structure is frozen at every temperature. Anharmonicity, the long free paths of sound waves, any electrons' heat and a film's interfaces are left out.", "known_error": "It usually reads low, and it failed its check on changes. For about 35 chalcogenide glasses and films at room temperature, it gave a median of about 0.75 of the measured value, and 0.6 to 1.15 for eight in ten. Most bulk selenides read about 0.7, as did Ge₂Sb₂Te₅, the best-measured film, while one laboratory's films and two Te-rich glasses mostly read high. It followed the changes among bulk Ge–Ga–Se glasses, but among like tellurides it did worse than assuming none. Other temperatures are unchecked, and many such glasses soften or crystallise below 600 K.", "at_300_k_w_per_m_k": 0.216, "along_x_y_and_z_at_300_k_w_per_m_k": [0.233, 0.204, 0.211], "by_temperature_w_per_m_k": {"100 K": 0.181, "150 K": 0.2, "200 K": 0.209, "250 K": 0.213, "300 K": 0.216, "400 K": 0.219, "500 K": 0.22, "600 K": 0.221}}, "run_times": ["r²SCAN+rVV10 relaxation, perturbation theory and Allen–Feldman sums in our DFT code (98 atoms): 852 s on 16 vCPUs (AMD EPYC)."]}